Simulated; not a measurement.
{"formula": "GeOF2", "space_group": "Pnna", "property": "Seebeck coefficient against doping and temperature", "of": {"carriers": "electrons"}, "method": {"name": "Boltzmann equation at a constant relaxation time, on HSE06's bands with spin–orbit coupling, as our own script fitted them to its levels and r²SCAN's", "program": "The DFT code and BoltzTraP2 26.3.1", "known_error": "In our only tests with gaps over 1 eV in r²SCAN, on three oxides and TiCoSb, whose gaps reach 2.2 eV, it fell short of all 14 measured coefficients, typically by a third. Our checks add no k-points between the lines that a note describes, so a value can occasionally be off by several times what they show, above all where many bands cross near an edge, as in a supercell."}, "notes": ["Each mass is that of one parabolic band with as many electrons and the same conductivity or Seebeck coefficient.", "The values without an axis are for grains of all orientations side by side.", "While one sign of carrier conducts, the coefficient depends on how the relaxation time changes with energy, and not on its length. The second set of values has scattering in proportion to the density of states, which in doped crystals missed measurements by more, nearly always falling short, and sometimes had the wrong sign.", "The highest power factor is sought among the dopings of 10¹⁷ to 10²¹ per cm³ that give the coefficient the carriers' own sign, and leave the Fermi level within 0.5 eV of the gap.", "Doping only moves the Fermi level in the static crystal's bands, which is crude at 10²¹ per cm³. Phonon drag and polarons are left out, and whether the crystal can be so doped or so heated isn't calculated.", "The remaining notes are on the crystal's structure and ground state.", "The gap of a halide in r²SCAN+rVV10 is typically 25 to 35% too narrow, by our tests."], "caution": "Some of these results are doubtful; see the notes after them.", "values": {"net_doping_per_cm3": [1e+18, 1e+19, 1e+20, 1e+21], "seebeck_coefficient_microvolt_per_K": {"300 K": [-429, -236, -82, null], "600 K": [-520, -323, -144, null], "900 K": [-573, -376, -189, null]}, "seebeck_coefficient_with_scattering_by_density_of_states_microvolt_per_K": {"300 K": [-384, -194, -55, null], "600 K": [-472, -277, -105, null], "900 K": [-523, -327, -144, null]}, "seebeck_coefficient_by_axis_microvolt_per_K": {"a": {"300 K": [-429, -236, -82, null], "600 K": [-519, -323, -144, null], "900 K": [-573, -376, -189, null]}, "b": {"300 K": [-430, -237, -82, null], "600 K": [-520, -324, -145, null], "900 K": [-575, -378, -190, null]}, "c": {"300 K": [-428, -236, -82, null], "600 K": [-519, -323, -144, null], "900 K": [-572, -375, -187, null]}}, "conductivity_over_relaxation_time_1e18_per_ohm_m_s": {"300 K": [0.046, 0.46, 4.4, null], "600 K": [0.044, 0.44, 4.3, null], "900 K": [0.043, 0.43, 4.2, null]}, "conductivity_over_relaxation_time_by_axis_1e18_per_ohm_m_s": {"a": {"300 K": [0.045, 0.45, 4.3, null], "600 K": [0.043, 0.43, 4.2, null], "900 K": [0.042, 0.42, 4.1, null]}, "b": {"300 K": [0.049, 0.49, 4.8, null], "600 K": [0.048, 0.48, 4.7, null], "900 K": [0.047, 0.47, 4.6, null]}, "c": {"300 K": [0.043, 0.43, 4.1, null], "600 K": [0.041, 0.41, 4.0, null], "900 K": [0.04, 0.4, 3.9, null]}}, "fermi_level_above_the_conduction_band_bottom_eV": {"300 K": [-0.06, 0.0, 0.12, null], "600 K": [-0.18, -0.06, 0.1, null], "900 K": [-0.32, -0.14, 0.07, null]}, "conductivity_mass_in_electron_masses": {"300 K": [0.62, 0.62, 0.64, null], "600 K": [0.64, 0.64, 0.65, null], "900 K": [0.65, 0.66, 0.67, null]}, "seebeck_mass_in_electron_masses": {"300 K": [0.61, 0.61, 0.62, null], "600 K": [0.61, 0.61, 0.62, null], "900 K": [0.62, 0.62, 0.63, null]}, "highest_power_factor_over_relaxation_time_1e10_W_per_m_K2_s": {"300 K": 3.2, "600 K": 9.0, "900 K": 16}, "doping_at_that_power_factor_per_cm3": {"300 K": 4e+19, "600 K": 1e+20, "900 K": 2e+20}, "seebeck_coefficient_at_that_power_factor_microvolt_per_K": {"300 K": -129, "600 K": -132, "900 K": -137}, "gap_of_these_bands_eV": 6.19}, "structure": {"cell": {"a": 4.256, "b": 4.55, "c": 11.732}, "sites": [["Ge", "4c", 0.25, 0, 0.1655], ["O", "4d", 0.0433, 0.25, 0.25], ["F", "8e", -0.0048, 0.6994, 0.4148]], "relaxed_in": "r²SCAN+rVV10", "starting_structure": "a calculated one from the Alexandria database"}, "ground_state": {"method": "r²SCAN+rVV10", "program": "dft", "energy_above_hull_meV_per_atom": 91, "magnetic_order": "none"}, "notes_on_the_results": {"notes": ["The bands are r²SCAN's, corrected by a fit to HSE06's own levels at 38 k-points. Near the edges the fit misses a point that is left out of it by about 1 meV, on average.", "The bands have a gap of 6.19 eV, against a gap of 4.87 eV in r²SCAN with spin–orbit coupling.", "Within 0.3 eV of their bottom, the conduction bands have minima at Γ (one valley).", "The sums count the calculated bands' states within 1.2 eV of the band edges, with BoltzTraP2's limit on the Fermi function's argument (fd._FD_XMAX) set to 60. For the second set, our script finds the mean squared velocity at each energy in bins of 0.005 meV, on up to eight randomly shifted k-meshes.", "BoltzTraP2 interpolated the bands from 585 k-points that symmetry leaves distinct, and misses further points near the edges by about 1 meV. The crystal's lattice planes lie up to 11.7 Å apart, so each k-point near a band edge was put on a line of 16 across the zone, at right angles to those planes. As a check, the sums were repeated with lines of half as many, and with a Fourier series that is smoother from one line to the next, each time with other random shifts. That changes the given tables of Seebeck coefficients and conductivities by 2% or less, with a coefficient's size taken as at least 86 μV/K and at most 500.", "A null Seebeck coefficient at one doping is where the Fermi level would lie over 0.5 eV beyond the gap, which wasn't calculated.", "The remaining notes are on the crystal's structure and ground state.", "Another structure of this formula, one from our own calculations in space group P2_1/c, whose strongest bonds, judged by their lengths, form layers, lies 82 meV per atom below the crystal."]}, "run_times": {"this_property": ["r²SCAN single point, 2 runs (16 atoms): 8 s (36 k-points) and 16 s (160 k-points) on 4 vCPUs (AMD EPYC).", "r²SCAN single point with band energies (16 atoms, 36 k-points, bands at 84 k-points): 9 s on 16 vCPUs (AMD EPYC).", "r²SCAN single point with band energies (16 atoms, 36 k-points, bands at 4 k-points): 8 s on 4 vCPUs (AMD EPYC).", "r²SCAN+SOC single point with band energies, 5 runs (16 atoms, 36 k-points): from 9 s (bands at 13 k-points) to 27 s (bands at 90 k-points) on 16 vCPUs, summing to 73 s.", "Gaussian-process model of a hybrid's correction to the bands, 3 runs: 1 to 2 s each on 4 vCPUs (AMD EPYC), summing to 4 s.", "HSE06+SOC single point with band energies, 2 runs (16 atoms, 18 k-points, light settings): 67 s (bands at 12 k-points) and 92 s (bands at 18 k-points) on 16 vCPUs (AMD EPYC).", "r²SCAN+SOC single point with band energies, 5 runs (16 atoms, 36 k-points, bands at 93 k-points): 21 to 65 s each on 16 vCPUs (Intel Xeon), summing to 3.0 min.", "BoltzTraP2, band interpolation and Boltzmann transport, 3 runs (16 atoms, 10 bands): from 26 s (321 irreducible k-points) to 29 s (585 irreducible k-points) on 4 vCPUs (AMD EPYC), summing to 83 s.", "BoltzTraP2, band interpolation and search for valleys (16 atoms, 10 bands, 126 irreducible k-points): 3 s on 4 vCPUs (AMD EPYC).", "Together these used 2.0 vCPU-hours."]}}